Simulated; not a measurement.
{"material": "amorphous SiO₂/largely crystalline HfO₂ with an oxide layer of 50% Ba and 50% Te", "family": "dipole layers between amorphous silica and largely crystalline hafnia", "design": {"dopant": "Te", "codopant": "Ba", "share": 50}, "added_cations_1e14_per_cm2": {"Ba": 3.63, "Te": 3.63}, "method": "Learned potentials made this structure. NEP89 quenched the two films, and PET-MAD relaxed them, and then, with every mass set to 25 u, melted the middle of the stack at 5000 K, held it at 3200 K for 4.5 ps, cooled it to 1400 K in 9 ps and then to 100 K, and relaxed it. r²SCAN at 500 eV (PAW, Γ point, dipole correction) then relaxed it for up to 12 steps, towards 0.12 eV/Å. Atoms tagged 0 stayed where the potentials put them, and those tagged 2 moved as one body. The undoped stacks' and crystalline oxides' values were calculated beforehand in the DFT code, with the same PAW files. A threshold shift is the vacuum step of a blank, which is the same stack with a layer of HfO₂, less this stack's.", "check_against_measurements": "This method missed its check: for six elements, differences between mean shifts were 0.32 V off, where 0.25 was allowed and predicting no change gives 0.44. That supports a large change's direction, and not its size. The other quantities are unchecked. No measured shift was compared for Ba. No measured shift was compared for Te.", "limits": "There is no silicon channel, gate metal or fixed charge, and the layer was put at the interface by hand. The potentials have no explicit long-range electrostatics. PET-MAD's energies favour large dipoles more than r²SCAN's do, so it probably exaggerates differences between layers. The slab's free faces can set its gap. The melt's height is fixed by an assumed volume for each oxide, which the added thickness mostly repeats.", "note": "This is one small glass. Its step scatters from glass to glass by 0.6 to 1.2 V, depending on the layer, so only the mean of many is a prediction. A state's shares are as the DFT code divides it among the atoms, and another division would give other shares.", "zero_of_the_shifts": "The blank only adds HfO₂ to HfO₂, which should shift nothing, yet its vacuum step lies 0.26 ± 0.05 V from that of the stack with no layer, for an unknown cause. So the zero of these shifts is unsure by about that much, and those from the blank were mostly more negative than the measured ones.", "threshold_shift_of_all_cells_V": {"mean": -1.042, "standard_error": 0.08, "cells": 127, "mean_from_the_stack_with_no_layer": -0.766}, "r2SCAN": {"vacuum_step_hafnia_less_silica_eV": -0.861, "slab_gap_eV": 3.166, "highest_filled_state_shares": {"Si": 0.03, "O": 0.9, "Hf": 0.0, "Te": 0.04, "Ba": 0.03}, "lowest_empty_state_shares": {"Si": 0.0, "O": 0.45, "Hf": 0.03, "Te": 0.51, "Ba": 0.01}, "threshold_shift_V": -0.744, "largest_force_left_eV_per_angstrom": 0.073, "dopants": {"Ba": {"effective_coordination_number": 5.17, "oxygen_bond_angstrom": 2.714, "share_of_its_oxygens_on_Si": 0.53, "share_of_its_oxygens_on_Hf": 0.37}, "Te": {"effective_coordination_number": 3.39, "oxygen_bond_angstrom": 1.937, "share_of_its_oxygens_on_Si": 0.09, "share_of_its_oxygens_on_Hf": 0.55}}, "Si_O_Si_bridges": 44, "oxygens_on_one_Si": 8, "O_O_bonds": 0}, "structure_from_the_learned_potentials": {"cell_angstrom": [10.5, 10.5, 30.0], "elements": "Si Si O O Si O O Si O Si Si Si O O O O Si Si O O O O Si O O O O O Si O Si O O O O O Si O Si O Si O O O O O O O O O Si O Si Si Si Si O Si O O O O O Si Si O O O O O O Si O Hf O Hf O O O O O O O O O Hf O Hf Hf O O O O O O Hf Hf O Hf Hf O O O O O O Hf Hf O Hf Hf Hf O O Hf O Hf O O Hf O Hf O O Hf Hf O Hf O O O O O O Hf O O O O Hf O Hf O O O O Te O O O O Ba Ba O O Te O Ba O O Te Ba O Te", "tags": "01100001000110100010110101011010010101101011100000010111000111101101010122212111112121121221121211112112222111212221222222221211222111221122111111111111111111111111", "positions_angstrom": [[4.136, 7.156, 6.388], [10.291, 7.126, 15.313], [6.716, 7.803, 12.791], [8.192, 3.64, 8.706], [0.783, 10.255, 6.04], [3.46, 0.611, 9.072], [5.888, 6.121, 8.606], [6.127, 6.811, 11.61], [10.328, 5.417, 7.985], [1.398, 2.364, 6.533], [1.23, 7.497, 5.959], [2.392, 7.845, 13.945], [5.764, 0.05, 17.396], [1.045, 3.868, 6.109], [2.553, 2.803, 10.048], [9.166, 0.664, 8.905], [3.33, 0.616, 7.464], [4.938, 7.411, 9.003], [3.078, 6.982, 15.105], [4.761, 0.127, 6.925], [5.012, 3.263, 10.807], [2.428, 7.237, 12.403], [5.347, 4.935, 7.584], [3.053, 0.726, 11.759], [4.253, 4.158, 8.494], [8.766, 7.562, 14.743], [7.31, 9.97, 7.141], [1.211, 6.55, 10.074], [8.897, 6.771, 10.704], [4.71, 5.647, 6.269], [8.75, 3.8, 10.207], [0.608, 2.029, 7.914], [0.932, 1.259, 5.404], [1.015, 0.699, 10.176], [3.703, 7.352, 7.947], [1.101, 5.037, 12.394], [5.804, 9.42, 7.209], [5.845, 5.336, 12.219], [8.322, 8.215, 13.256], [8.168, 1.87, 6.759], [10.441, 1.554, 9.316], [9.794, 10.191, 6.636], [10.165, 3.246, 13.601], [7.575, 3.527, 11.287], [3.231, 5.205, 10.79], [0.265, 6.257, 5.516], [1.03, 7.616, 7.588], [5.348, 8.243, 6.141], [2.071, 10.156, 7.058], [5.714, 8.797, 8.713], [7.937, 3.423, 7.133], [9.939, 2.707, 10.339], [8.584, 0.428, 7.383], [2.599, 1.189, 10.334], [3.745, 3.887, 10.015], [1.964, 6.007, 11.431], [6.418, 3.913, 6.956], [10.377, 4.962, 6.422], [2.784, 7.264, 5.531], [4.886, 7.405, 10.675], [9.268, 7.417, 12.134], [9.378, 5.228, 10.586], [0.025, 5.589, 14.815], [0.256, 6.779, 8.753], [6.066, 3.729, 11.939], [7.317, 6.758, 10.538], [2.973, 2.084, 6.835], [9.484, 7.546, 9.394], [0.846, 8.879, 5.189], [2.911, 9.377, 13.943], [8.918, 4.305, 6.178], [0.785, 4.449, 13.904], [3.495, 0.303, 24.747], [10.115, 7.301, 23.284], [5.981, 2.051, 22.984], [8.51, 5.568, 20.663], [5.979, 5.55, 22.991], [4.518, 9.005, 19.224], [7.033, 2.026, 19.173], [7.306, 3.842, 20.894], [7.737, 4.136, 14.953], [2.071, 0.264, 20.846], [0.73, 9.049, 22.992], [9.882, 5.543, 19.172], [0.727, 5.552, 22.997], [0.489, 7.324, 19.08], [9.813, 9.048, 19.163], [2.202, 2.052, 24.376], [5.838, 0.314, 19.481], [8.744, 3.8, 24.752], [8.704, 2.056, 22.788], [5.845, 7.576, 17.285], [9.864, 0.296, 21.102], [3.457, 2.058, 22.792], [7.317, 0.279, 20.962], [10.115, 3.801, 23.281], [3.182, 2.05, 20.659], [1.886, 5.361, 18.87], [0.651, 3.835, 19.53], [8.37, 2.036, 20.756], [5.98, 9.05, 22.988], [2.002, 7.266, 20.592], [9.849, 3.795, 21.128], [3.456, 9.049, 22.795], [3.493, 3.8, 24.75], [8.702, 5.55, 22.796], [2.201, 5.55, 24.38], [3.126, 9.002, 20.647], [4.642, 5.55, 19.135], [8.47, 9.021, 20.677], [2.201, 9.049, 24.379], [0.613, 0.269, 19.392], [8.744, 0.304, 24.742], [8.742, 7.301, 24.754], [7.45, 9.049, 24.376], [9.84, 7.299, 21.052], [10.118, 0.301, 23.275], [6.302, 3.8, 24.802], [3.452, 5.55, 22.794], [7.452, 2.052, 24.372], [3.492, 7.3, 24.749], [4.868, 0.302, 23.278], [6.305, 0.303, 24.802], [1.052, 3.799, 24.808], [3.202, 5.565, 20.596], [7.45, 5.55, 24.379], [7.228, 5.482, 18.93], [5.854, 3.752, 19.437], [1.055, 0.302, 24.802], [1.052, 7.303, 24.811], [6.302, 7.301, 24.804], [9.702, 2.029, 19.208], [4.57, 0.325, 21.122], [0.126, 0.703, 17.272], [4.864, 3.8, 23.276], [8.704, 9.047, 22.794], [4.58, 3.81, 21.097], [4.542, 7.271, 21.111], [0.73, 2.053, 22.988], [4.865, 7.299, 23.278], [4.538, 2.084, 19.162], [5.835, 7.324, 19.407], [7.293, 7.236, 20.841], [2.052, 3.853, 20.964], [8.889, 1.506, 15.32], [0.076, 7.278, 16.914], [8.317, 2.686, 13.905], [6.028, 2.757, 13.205], [1.722, 2.106, 19.14], [2.019, 3.839, 14.67], [0.78, 8.08, 14.392], [0.68, 0.165, 13.147], [3.454, 4.857, 16.358], [9.083, 3.532, 17.31], [5.741, 9.277, 15.102], [7.72, 4.87, 16.888], [6.141, 3.91, 17.213], [3.402, 9.187, 16.655], [7.064, 9.07, 19.151], [1.813, 9.118, 18.869], [8.933, 1.515, 17.323], [5.186, 10.397, 12.859], [8.566, 9.772, 13.192], [6.795, 9.13, 16.612]]}, "structure_after_r2SCAN": {"cell_angstrom": [10.5, 10.5, 30.0], "elements": "Si Si O O Si O O Si O Si Si Si O O O O Si Si O O O O Si O O O O O Si O Si O O O O O Si O Si O Si O O O O O O O O O Si O Si Si Si Si O Si O O O O O Si Si O O O O O O Si O Hf O Hf O O O O O O O O O Hf O Hf Hf O O O O O O Hf Hf O Hf Hf O O O O O O Hf Hf O Hf Hf Hf O O Hf O Hf O O Hf O Hf O O Hf Hf O Hf O O O O O O Hf O O O O Hf O Hf O O O O Te O O O O Ba Ba O O Te O Ba O O Te Ba O Te", "tags": "01100001000110100010110101011010010101101011100000010111000111101101010122212111112121121221121211112112222111212221222222221211222111221122111111111111111111111111", "positions_angstrom": [[4.136, 7.156, 6.388], [10.25, 7.09, 15.105], [6.696, 7.753, 12.726], [8.192, 3.64, 8.706], [0.783, 10.255, 6.04], [3.46, 0.611, 9.072], [5.888, 6.121, 8.606], [6.094, 6.749, 11.59], [10.328, 5.417, 7.985], [1.398, 2.364, 6.533], [1.23, 7.497, 5.959], [2.336, 7.9, 13.803], [5.726, -0.037, 17.079], [1.045, 3.868, 6.109], [2.507, 2.821, 9.99], [9.166, 0.664, 8.905], [3.33, 0.616, 7.464], [4.938, 7.411, 9.003], [3.017, 7.074, 14.983], [4.761, 0.127, 6.925], [4.976, 3.219, 10.77], [2.459, 7.262, 12.292], [5.347, 4.935, 7.584], [3.036, 0.813, 11.747], [4.253, 4.158, 8.494], [8.718, 7.54, 14.6], [7.31, 9.97, 7.141], [1.231, 6.582, 10.03], [8.87, 6.743, 10.651], [4.71, 5.647, 6.269], [8.759, 3.814, 10.192], [0.608, 2.029, 7.914], [0.932, 1.259, 5.404], [1.011, 0.691, 10.153], [3.703, 7.352, 7.947], [1.109, 5.043, 12.284], [5.804, 9.42, 7.209], [5.75, 5.291, 12.22], [8.28, 8.216, 13.138], [8.168, 1.87, 6.759], [10.437, 1.556, 9.313], [9.794, 10.191, 6.636], [10.21, 3.188, 13.426], [7.54, 3.602, 11.236], [3.248, 5.216, 10.736], [0.265, 6.257, 5.516], [1.03, 7.616, 7.588], [5.348, 8.243, 6.141], [2.071, 10.156, 7.058], [5.714, 8.797, 8.713], [7.937, 3.423, 7.133], [9.918, 2.693, 10.343], [8.584, 0.428, 7.383], [2.581, 1.215, 10.311], [3.721, 3.877, 9.99], [1.984, 6.021, 11.364], [6.418, 3.913, 6.956], [10.377, 4.962, 6.422], [2.784, 7.264, 5.531], [4.881, 7.396, 10.661], [9.25, 7.44, 12.04], [9.425, 5.224, 10.554], [-0.032, 5.549, 14.632], [0.256, 6.779, 8.753], [6.023, 3.699, 11.897], [7.292, 6.618, 10.531], [2.973, 2.084, 6.835], [9.449, 7.524, 9.345], [0.846, 8.879, 5.189], [2.808, 9.442, 13.79], [8.918, 4.305, 6.178], [0.782, 4.415, 13.766], [3.382, 0.186, 24.385], [10.002, 7.184, 22.922], [5.868, 1.934, 22.622], [8.432, 5.449, 20.305], [5.865, 5.433, 22.629], [4.442, 8.903, 18.882], [6.963, 1.918, 18.824], [7.205, 3.736, 20.544], [7.798, 4.091, 14.614], [1.976, 0.159, 20.512], [0.616, 8.932, 22.629], [9.822, 5.433, 18.83], [0.614, 5.434, 22.635], [0.407, 7.232, 18.773], [9.724, 8.957, 18.826], [2.089, 1.935, 24.014], [5.765, 0.21, 19.154], [8.63, 3.683, 24.39], [8.591, 1.939, 22.426], [5.794, 7.456, 16.952], [9.767, 0.195, 20.751], [3.344, 1.941, 22.43], [7.228, 0.174, 20.619], [10.001, 3.684, 22.919], [3.096, 1.941, 20.3], [1.845, 5.223, 18.514], [0.585, 3.726, 19.165], [8.287, 1.935, 20.401], [5.866, 8.933, 22.626], [1.924, 7.14, 20.248], [9.753, 3.67, 20.756], [3.342, 8.932, 22.433], [3.38, 3.683, 24.388], [8.588, 5.433, 22.433], [2.088, 5.432, 24.018], [3.039, 8.89, 20.3], [4.581, 5.435, 18.775], [8.378, 8.911, 20.326], [2.087, 8.932, 24.017], [0.532, 0.156, 19.07], [8.63, 0.186, 24.38], [8.629, 7.184, 24.392], [7.337, 8.932, 24.014], [9.745, 7.193, 20.7], [10.005, 0.184, 22.913], [6.189, 3.682, 24.44], [3.339, 5.433, 22.432], [7.338, 1.935, 24.01], [3.379, 7.183, 24.387], [4.754, 0.184, 22.915], [6.191, 0.186, 24.44], [0.939, 3.682, 24.446], [3.122, 5.441, 20.234], [7.336, 5.432, 24.017], [7.171, 5.355, 18.575], [5.785, 3.633, 19.078], [0.942, 0.185, 24.44], [0.939, 7.186, 24.449], [6.188, 7.184, 24.442], [9.629, 1.895, 18.851], [4.468, 0.214, 20.766], [0.071, 0.589, 16.922], [4.751, 3.683, 22.914], [8.591, 8.93, 22.432], [4.486, 3.693, 20.724], [4.451, 7.154, 20.748], [0.617, 1.936, 22.626], [4.751, 7.182, 22.916], [4.46, 1.967, 18.805], [5.755, 7.214, 19.064], [7.208, 7.112, 20.486], [1.953, 3.74, 20.617], [8.878, 1.421, 15.002], [0.034, 7.232, 16.687], [8.358, 2.615, 13.607], [6.043, 2.654, 13.1], [1.65, 1.988, 18.79], [2.026, 3.83, 14.529], [0.71, 8.063, 14.184], [0.631, 0.218, 13.084], [3.515, 4.931, 16.154], [9.032, 3.419, 16.984], [5.63, 9.191, 14.838], [7.698, 4.772, 16.559], [6.125, 3.804, 16.84], [3.32, 9.325, 16.414], [6.982, 8.96, 18.811], [1.736, 9.015, 18.561], [8.885, 1.406, 16.985], [5.194, 10.396, 12.69], [8.463, 9.777, 13.05], [6.718, 9.019, 16.308]]}, "run_times": ["melt and quench of 2 cells with the learned potential PET-MAD, 64 runs (164 atoms): 2,436 to 5,922 s each on 4 vCPUs (AMD EPYC, Intel Xeon).", "r²SCAN relaxation, 127 runs (164 atoms): 134 to 1,048 s each on 16 vCPUs (AMD EPYC, Intel Xeon).", "HSE06 single point, 4 runs (164 atoms): 400 to 877 s each on 16 vCPUs (AMD EPYC, Intel Xeon)."]}